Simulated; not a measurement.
{"formula": "RbInS2", "space_group": "C2/c", "property": "relaxed structure and ground state", "method": {"name": "LDA", "program": "dft", "in_general": "The crystal is relaxed with density functional theory in a plane-wave PAW code, using LDA, the local density approximation, with spin. DFT starts from a learned potential's guess (PET-MAD or PET-OMat) where that lies near the starting structure, and from the starting structure too where the guess goes far. A few collinear magnetic orders are tried wherever a moment survives, and the relaxation keeps the starting symmetry unless such an order lowers it. All this is at 0 K, for perfectly ordered crystals, without zero-point energy, spin–orbit coupling, a Hubbard U or long-range dispersion forces.", "caveats": ["Its PAW files were made for PBE, and in tests two programs' LDA formation energies typically differed by 0.01 eV per atom, and by 0.02 in oxides."]}, "values": {"volume_Å3_per_atom": 27.89, "density_g_per_cm3": 3.94, "formation_energy_eV_per_atom": -0.993, "band_gap_eV": 2.12, "least_direct_gap_eV": 2.12, "magnetic_order": "none"}, "structure": {"cell": {"a": 10.899, "b": 10.899, "c": 15.265, "beta": 100.17}, "sites": [["Rb", "8f", 0.0336, 0.1866, 0.3876], ["Rb", "8f", 0.2177, 0.4355, 0.1147], ["In", "8f", 0.1016, 0.1883, 0.6584], ["In", "8f", 0.1474, 0.4374, 0.8411], ["S", "4e", 0, 0.4247, 0.25], ["S", "4e", 0, 0.9495, 0.25], ["S", "8f", 0.0498, 0.3111, 0.9412], ["S", "8f", 0.2021, 0.062, 0.5592], ["S", "8f", 0.2379, 0.1866, 0.251]], "relaxed_in": "LDA", "starting_structure": "a measured one from the Crystallography Open Database", "before_relaxation": {"space_group": "C2/c", "cell": {"a": 11.065, "b": 11.064, "c": 15.58, "beta": 100.24}, "sites": [["Rb", "8f", 0.0349, 0.1875, 0.3878], ["Rb", "8f", 0.2155, 0.4381, 0.1122], ["In", "8f", 0.1018, 0.1883, 0.6598], ["In", "8f", 0.1467, 0.4367, 0.8404], ["S", "4e", 0, 0.4285, 0.25], ["S", "4e", 0, 0.9464, 0.25], ["S", "8f", 0.0467, 0.3128, 0.938], ["S", "8f", 0.2034, 0.0625, 0.5638], ["S", "8f", 0.2412, 0.1878, 0.2498]]}}, "measured": ["Measured at an unlisted temperature: a = 11.065 Å, b = 11.064 Å, c = 15.580 Å and β = 100.24° (Huang et al., Journal of Solid State Chemistry 178, 2128, 2005; COD 1535651). The relaxed volume is 4.9% smaller. In the measured cell, the relaxed fractional coordinates put every atom within 0.08 Å of its measured place."], "notes_on_the_results": {"notes": ["Relaxed RbInS₂: space group C2/c, 32 atoms in the primitive cell, 27.89 Å³ per atom, 3.94 g/cm³", "Neighbours: Rb1 has 8 S (6 at 3.22 to 3.32 and 2 at 3.92 to 3.95 Å) and 2 Rb at 3.85 and 3.86 Å. Rb2 has 8 S (6 at 3.24 to 3.41 and 2 at 3.89 to 4.00 Å), 2 Rb at 3.85 and 3.86 Å and 2 In at 3.91 and 3.92 Å. In1 and In2 have 4 S at 2.44 to 2.45 Å [InS₄ tetrahedron, angles 104 to 113°]. S1, S2 and S5 have 2 In at 2.45 Å (104° apart) and 4 Rb at 3.31 to 3.41 Å. S3 and S4 have 2 In at 2.44 Å (104 to 105° apart) and 4 Rb (2 at 3.22 to 3.25 and 2 at 3.89 to 4.00 Å). The shortest In–In distance is 3.84 Å.", "Formation energy: −0.993 eV per atom, from bcc Rb (space group Im-3m), tetragonal In (space group I4/mmm) and orthorhombic S₈ (space group Fddd).", "Magnetism: no moments survive from a start with parallel spins.", "Band gap (LDA): 2.12 eV, direct, at Γ. The valence bands are as high at a point near k = (0.13, 0.13, −0.04), to within 0.01 eV. Here k is in the reciprocal axes of the conventional cell."]}, "run_times": {"this_calculation": ["The learned potential PET-MAD, first guess at the structure, which DFT may not use (32 atoms): 13 s on 4 vCPUs (AMD EPYC).", "LDA single point (32 atoms, 12 k-points, spin-polarised): 24 s on 4 vCPUs (AMD EPYC).", "LDA single point (32 atoms, 48 k-points): 15 s on 16 vCPUs (AMD EPYC).", "LDA relaxation (32 atoms, 12 k-points, 6 steps): 10 s on 16 vCPUs (AMD EPYC).", "LDA single point with band energies, 4 runs (32 atoms, 16 k-points): from 7 s (bands at 8 k-points) to 34 s (bands at 15 k-points) on 16 vCPUs, summing to 66 s.", "LDA single point with band energies (32 atoms, 16 k-points, bands at 6 k-points): 17 s on 4 vCPUs (AMD EPYC).", "Together these used 28 vCPU-minutes."]}}